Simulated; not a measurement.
{"formula": "NiCo(PO4)2", "space_group": "P2_1/m", "property": "Bader charges", "method": {"name": "r²SCAN+U (U = 2.4 eV on Ni and 2.3 eV on Co), with Bader's analysis of the density", "program": "our DFT code", "known_error": "In our tests on over 100 crystals, our DFT code's and VASP's mean charges of an element differed by 0.01 e in the median, and by about 0.3 e at most, in perchlorates, where our DFT code's match a calculation with all the electrons."}, "notes": ["Sites are numbered by element in the order of the structure's list, and are given only where an element's atoms differ by 0.05 e or more.", "A Bader charge is not an oxidation state: in a salt it's usually smaller, and in an alloy it also counts how the atoms share the space.", "Our own script averages the atoms' charges, and gives any maximum of the density on a bond between two like atoms of a non-metal or metalloid to those atoms.", "The remaining notes are on the crystal's structure and ground state.", "In our tests on oxides, the gap in r²SCAN with a U missed measured ones by 0.5 eV on average, and was about as often too wide as too narrow.", "r²SCAN+U can choose the wrong magnetic order, or give one to a crystal that really has none."], "caution": "The crystal's structure or ground state is in some doubt; see the notes after the results.", "values": {"mean_charges_e": {"Ni": 1.56, "Co": 1.84, "P": 3.87, "O": -1.39}, "charges_of_unlike_sites_e": {"O1": -1.44, "O2": -1.35, "O3": -1.42, "O4": -1.36, "O5": -1.4, "O6": -1.38}, "mean_basin_volumes_Å3": {"Ni": 8.2, "Co": 7.9, "P": 2.8, "O": 13.5}}, "structure": {"cell": {"a": 4.686, "b": 5.701, "c": 9.683, "beta": 91.11}, "sites": [["Ni", "2e", 0.0668, 0.25, 0.2204], ["Co", "2e", 0.4326, 0.25, 0.7243], ["P", "2e", 0.6062, 0.25, 0.4041], ["P", "2e", 0.8932, 0.25, 0.911], ["O", "2e", 0.2115, 0.25, 0.8915], ["O", "2e", 0.2821, 0.25, 0.3836], ["O", "2e", 0.6666, 0.25, 0.558], ["O", "2e", 0.8249, 0.25, 0.0648], ["O", "4f", 0.2466, 0.5395, 0.6699], ["O", "4f", 0.2628, 0.542, 0.1642]], "relaxed_in": "r²SCAN+U (U = 2.4 eV on Ni and 2.3 eV on Co)", "starting_structure": "a calculated one from the Alexandria database"}, "ground_state": {"method": "r²SCAN+U", "program": "our DFT code", "energy_above_hull_meV_per_atom": 103, "magnetic_order": "antiferromagnetic", "kind_of_order_is_decided_in_this_method": false}, "notes_on_the_results": {"notes": ["The remaining notes are on the crystal's structure and ground state.", "Against the structure on which the magnetic orders were first compared, the lowest one's relaxation strains the crystal by up to 1.8% and shifts atoms by up to 0.10 Å."]}, "run_times": {"this_property": ["Our DFT code, r²SCAN+U single point with Bader charges (48 atoms, 96 k-points, spin-polarised): 1.9 min on 16 vCPUs (AMD EPYC)."]}}